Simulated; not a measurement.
{"formula": "RhP2", "space_group": "P2_1/c", "property": "Seebeck coefficient against doping and temperature", "of": {"carriers": "holes"}, "method": {"name": "Boltzmann equation at a constant relaxation time, on r²SCAN's bands with spin–orbit coupling", "program": "The DFT code and BoltzTraP2 26.3.1", "known_error": "In our tests on 18 doped crystals with gaps under 1 eV in r²SCAN, it missed 76 measured coefficients by 24 μV/K in the median, and nine in ten by under 100."}, "notes": ["BoltzTraP2 interpolated the bands from 594 k-points that symmetry leaves distinct, and misses further points near the edges by about 1 meV.", "The undoped values hang on the gap, and the coefficient above all on the assumption that electrons and holes have the same relaxation time. At 300 K they hold only for a perfect crystal, since a real one's defects can outnumber so few carriers.", "Each mass is that of one parabolic band with as many holes and the same conductivity or Seebeck coefficient. Those are of the holes alone, and count the undoped crystal's own among them.", "The values without an axis are for grains of all orientations side by side. In so low a symmetry the axes are the conductivity's principal ones, which are found anew at each doping and temperature.", "While one sign of carrier conducts, the coefficient depends on how the relaxation time changes with energy, and not on its length. The second set of values has scattering in proportion to the density of states, which in doped crystals missed measurements by more, nearly always falling short, and sometimes had the wrong sign.", "The highest power factor is sought among the dopings of 10¹⁷ to 10²¹ per cm³ that give the coefficient the carriers' own sign, and leave the Fermi level within 0.5 eV of the gap.", "Doping only moves the Fermi level in the static crystal's bands, which is crude at 10²¹ per cm³. Phonon drag and polarons are left out, and whether the crystal can be so doped or so heated isn't calculated."], "caution": "Some of these results are doubtful; see the notes after them.", "values": {"net_doping_per_cm3": [1e+18, 1e+19, 1e+20, 1e+21], "seebeck_coefficient_microvolt_per_K": {"300 K": [549, 353, 170, 46], "600 K": [404, 428, 248, 86], "900 K": [256, 299, 288, 119]}, "seebeck_coefficient_with_scattering_by_density_of_states_microvolt_per_K": {"300 K": [470, 279, 123, 21], "600 K": [411, 374, 196, 47], "900 K": [289, 303, 236, 71]}, "seebeck_coefficient_by_axis_microvolt_per_K": {"best conducting": {"300 K": [548, 352, 173, 42], "600 K": [397, 429, 249, 82], "900 K": [244, 293, 285, 115]}, "second": {"300 K": [542, 346, 160, 52], "600 K": [424, 421, 240, 87], "900 K": [287, 319, 284, 120]}, "third": {"300 K": [560, 363, 176, 45], "600 K": [392, 434, 256, 92], "900 K": [242, 289, 295, 125]}}, "conductivity_over_relaxation_time_1e18_per_ohm_m_s": {"300 K": [0.069, 0.7, 7.0, 62], "600 K": [0.2, 0.7, 6.7, 59], "900 K": [1.4, 1.6, 6.4, 55]}, "conductivity_over_relaxation_time_by_axis_1e18_per_ohm_m_s": {"best conducting": {"300 K": [0.09, 0.9, 9.1, 81], "600 K": [0.26, 0.92, 8.8, 77], "900 K": [1.8, 2.2, 8.4, 71]}, "second": {"300 K": [0.069, 0.69, 6.7, 52], "600 K": [0.18, 0.65, 6.0, 50], "900 K": [1.2, 1.4, 5.6, 47]}, "third": {"300 K": [0.05, 0.5, 5.1, 52], "600 K": [0.15, 0.54, 5.2, 50], "900 K": [1.1, 1.3, 5.2, 47]}}, "undoped_seebeck_coefficient_microvolt_per_K": {"300 K": 584, "600 K": 347, "900 K": 249}, "undoped_seebeck_coefficient_with_scattering_by_density_of_states_microvolt_per_K": {"300 K": 658, "600 K": 385, "900 K": 286}, "undoped_seebeck_coefficient_by_axis_microvolt_per_K": {"best conducting": {"300 K": 559, "600 K": 333, "900 K": 237}, "second": {"300 K": 639, "600 K": 380, "900 K": 282}, "third": {"300 K": 554, "600 K": 334, "900 K": 235}}, "undoped_conductivity_over_relaxation_time_1e18_per_ohm_m_s": {"300 K": 0.00068, "600 K": 0.17, "900 K": 1.4}, "undoped_conductivity_over_relaxation_time_by_axis_1e18_per_ohm_m_s": {"best conducting": {"300 K": 0.00088, "600 K": 0.22, "900 K": 1.8}, "second": {"300 K": 0.00064, "600 K": 0.15, "900 K": 1.2}, "third": {"300 K": 0.0005, "600 K": 0.13, "900 K": 1.1}}, "undoped_carriers_of_each_sign_per_cm3": {"300 K": 7800000000000000.0, "600 K": 2e+18, "900 K": 1.7e+19}, "fermi_level_below_the_valence_band_top_eV": {"300 K": [-0.09, -0.03, 0.05, 0.23], "600 K": [-0.2, -0.12, 0.0, 0.22], "900 K": [-0.2, -0.18, -0.06, 0.19]}, "conductivity_mass_in_electron_masses": {"300 K": [0.41, 0.41, 0.4, 0.46], "600 K": [0.42, 0.42, 0.42, 0.48], "900 K": [0.45, 0.45, 0.46, 0.51]}, "seebeck_mass_in_electron_masses": {"300 K": [1.5, 1.5, 1.6, 1.5], "600 K": [1.6, 1.6, 1.6, 1.5], "900 K": [1.5, 1.5, 1.5, 1.5]}, "highest_power_factor_over_relaxation_time_1e10_W_per_m_K2_s": {"300 K": 21, "600 K": 52, "900 K": 83}, "doping_at_that_power_factor_per_cm3": {"300 K": 2e+20, "600 K": 4e+20, "900 K": 6e+20}, "seebeck_coefficient_at_that_power_factor_microvolt_per_K": {"300 K": 135, "600 K": 148, "900 K": 156}, "gap_of_these_bands_eV": 0.45}, "structure": {"cell": {"a": 5.766, "b": 5.81, "c": 5.858, "beta": 112.47}, "sites": [["Rh", "4e", 0.2278, 0.0016, 0.2105], ["P", "4e", 0.1656, 0.1226, 0.813], ["P", "4e", 0.3398, 0.6198, 0.1335]], "relaxed_in": "r²SCAN", "starting_structure": "a calculated one from the Materials Project"}, "ground_state": {"method": "r²SCAN", "program": "dft", "energy_above_hull_meV_per_atom": 0, "magnetic_order": "none"}, "notes_on_the_results": {"notes": ["The undoped crystal's own electrons and holes change the coefficient by 10 μV/K or more up to 10¹⁹ per cm³ at 600 K and up to 10¹⁹ at 900 K, and the second set's often at heavier doping and lower temperature too. Those values hang on the gap, and on giving electrons and holes the same relaxation time. r²SCAN usually makes a gap too narrow. HSE06 gives these bands a gap of 0.81 eV.", "The bands have a gap of 0.45 eV, against a gap of 0.45 eV without spin–orbit coupling.", "Within 0.3 eV of their top, the valence bands have maxima at a point near k = (0.42, 0.5, −0.54) (2 valleys), at the zone-boundary point k = (0.5, 0, 0) (one valley, 0.02 eV lower), at a point near k = (0.43, 0.5, −0.54) (2 valleys, 0.02 eV lower), at a point near k = (0.5, 0.37, 0) (2 valleys, 0.04 eV lower) and further off at other points. Here k is in the reciprocal axes of the conventional cell. Valleys with a barrier of under 15 meV between them count as one.", "The remaining notes are on the crystal's structure and ground state.", "In r²SCAN, a gap as narrow as this crystal's is often half the real one, or less."]}, "run_times": {"this_property": ["r²SCAN+SOC single point with band energies, 3 runs (12 atoms, 5×5×5 k-mesh): from 22 s (bands at 77 k-points) to 61 s (bands at 259 k-points) on 16 vCPUs (AMD EPYC), summing to 2.4 min.", "BoltzTraP2, band interpolation and Boltzmann transport (12 atoms, 8 bands, 594 irreducible k-points): 11 s on 4 vCPUs (AMD EPYC).", "BoltzTraP2, band interpolation and search for valleys (12 atoms, 8 bands, 594 irreducible k-points): 7 s on 4 vCPUs (AMD EPYC).", "Together these used 39 vCPU-minutes."]}}